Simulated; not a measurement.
{"formula": "Ag5Hg4P8Cl5", "space_group": "C2/m", "property": "surface energy and band edges", "of": {"face": "(1 1 0)", "termination": "P, with AgP at 0.38 Å beneath it as cut"}, "method": {"name": "r²SCAN on a slab", "program": "dft"}, "notes": ["The cut breaks 3.5 P–P (2.20 Å) bonds per nm², besides 1.8 Ag–Ag (3.19 Å) contacts, for the two new faces together.", "The slab is bare and stoichiometric. A learned potential (PET-OMat) chose its cut and starting positions, from which r²SCAN relaxed it.", "The values leave out spin–orbit coupling.", "The remaining notes are on the crystal's structure and ground state.", "r²SCAN puts Cu's and Ag's filled d levels too high, so such a compound's gap is typically 0.6 to 1.1 eV too narrow, and can close."], "caution": "Some of these results are doubtful; see the notes after them.", "structure": {"cell": {"a": 14.527, "b": 11.011, "c": 6.302, "beta": 104.12}, "sites": [["Ag", "2a", 0, 0, 0], ["Ag", "4g", 0, 0.3553, 0], ["Ag", "4i", 0.2938, 0, 0.0547], ["Hg", "8j", 0.1542, 0.1716, 0.5321], ["P", "4i", 0.2595, 0, 0.6583], ["P", "4i", 0.3577, 0, 0.445], ["P", "8j", 0.0526, 0.3477, 0.4006], ["Cl", "2c", 0, 0, 0.5], ["Cl", "8j", 0.1395, 0.1656, 0.0239]], "relaxed_in": "r²SCAN", "starting_structure": "a calculated one from the Materials Project", "slab": {"atoms": 44, "thickness_A": 17.4, "surface_cell": {"a": 6.3, "b": 9.11, "gamma": 78.8}}}, "values": {"surface_energy_J_per_m2": null, "ionisation_energy_eV": null, "electron_affinity_eV": null}, "ground_state": {"method": "r²SCAN", "program": "dft", "energy_above_hull_meV_per_atom": 0, "magnetic_order": "none"}, "notes_on_the_results": {"notes": ["More than 3.5 Å below the face, neighbouring atoms move 0.6 Å against each other as the slab relaxes, so it may no longer be a piece of this crystal. So its figures are unreliable, and none is given as a value."], "on_the_method": {"known_error": "None applies, since it gives no value."}}, "run_times": {"this_property": ["The learned potential PET-OMat, first guess at the structure, which DFT may not use (22 atoms): 8 s on 4 vCPUs (Intel Xeon).", "The learned potential PET-OMat, screening and relaxations of candidate slabs, 4 runs: from 76 s (at most 128 atoms, 1 face) to 7.5 min (at most 128 atoms, 12 faces) on 16 vCPUs, summing to 18 min.", "r²SCAN single point, 21 runs: from 13 s (22 atoms, 80 k-points) to 8.6 min (110 atoms, 30 k-points, cell with vacuum) on 16 vCPUs, summing to 40 min.", "r²SCAN single point, 3 runs (22 atoms, 36 k-points): 24 to 26 s each on 4 vCPUs, summing to 74 s.", "r²SCAN relaxation in a fixed cell, 6 runs (cell with vacuum): from 45 s (44 atoms, 6 k-points, 17 steps) to 5.9 min (110 atoms, 12 k-points, 8 steps) on 16 vCPUs (AMD EPYC), summing to 16 min.", "r²SCAN single point with band energies, 2 runs (cell with vacuum): 7.0 min (132 atoms, 6 k-points, bands at 10 k-points) and 8.2 min (110 atoms, 30 k-points, bands at 14 k-points) on 16 vCPUs.", "r²SCAN single point with band energies, 2 runs (22 atoms, bands at 1 k-point): 15 s (18 k-points) and 20 s (36 k-points) on 4 vCPUs (AMD EPYC).", "HSE06 single point with band energies (22 atoms, 36 k-points, bands at 7 k-points): 61 s on 32 vCPUs (Intel Xeon).", "HSE06 single point, 2 runs (cell with vacuum): 4.1 min (88 atoms, 2 k-points) and 11 min (66 atoms, 6 k-points) on 16 vCPUs.", "Together these used 29 vCPU-hours.", "These runs were for 6 cuts of its faces together."]}}